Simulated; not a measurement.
{"formula": "Ti6VNi5", "space_group": "P2/m", "property": "electric field gradients and quadrupole couplings", "method": {"name": "r²SCAN", "program": "our DFT code", "known_error": "In our tests on 74 crystals, none a known magnet or with a U, 83 quadrupole couplings lay typically 10% from the measured ones, but small ones can be far off, and in four salts with nearly degenerate d orbitals Fe's Mössbauer splittings were mostly 1.6 to 3 times too large."}, "notes": ["The gradients are for atoms at rest. Vzz is the tensor's principal value of largest size. A coupling is the size of eQVzz/h, for the isotope's tabulated quadrupole moment Q (Stone, IAEA, INDC(NDS)-0833, 2021). A site's number counts its element's sites in the structure's order.", "The gradients are those of the magnetic state, whose order, uneven filling of the orbitals or slight distortion can give a site a gradient or an asymmetry that the structure's symmetry forbids. Where it makes a site's atoms differ, the largest is given. An NQR line leaves out the hyperfine field of that order, which would split it.", "The remaining notes are on the crystal's structure and ground state.", "A non-collinear magnetic order, of which none was calculated, may be lower.", "r²SCAN can give a metal moments that are too large, or that the real one lacks, and can choose the wrong order."], "caution": "Some of these results are doubtful; see the notes after them.", "structure": {"cell": {"a": 4.358, "b": 5.952, "c": 6.57, "beta": 104.93}, "sites": [["Ti", "2i", 0, 0.2564, 0], ["Ti", "4o", 0.3548, 0.2513, 0.6531], ["V", "1d", 0.5, 0, 0], ["Ni", "1e", 0.5, 0.5, 0], ["Ni", "2m", 0.1048, 0, 0.3135], ["Ni", "2n", 0.1026, 0.5, 0.3188]], "relaxed_in": "r²SCAN", "starting_structure": "a calculated one from the Alexandria database"}, "values": {"sites": {"Ti1": {"Vzz_1e21_V_per_m2": 0.54, "asymmetry": 0.68, "isotope": "49Ti", "quadrupole_coupling_size_MHz": 3.2, "highest_NQR_line_MHz": 0.653}, "Ti2": {"Vzz_1e21_V_per_m2": 0.47, "asymmetry": 0.25, "isotope": "49Ti", "quadrupole_coupling_size_MHz": 2.82, "highest_NQR_line_MHz": 0.6}, "V": {"Vzz_1e21_V_per_m2": -2.0, "asymmetry": 0.55, "Vzz_axis": "towards a neighbouring Ni", "isotope": "51V", "quadrupole_coupling_size_MHz": 2.51, "highest_NQR_line_MHz": 0.521}, "Ni1": {"Vzz_1e21_V_per_m2": -1.17, "asymmetry": 0.66, "isotope": "61Ni", "quadrupole_coupling_size_MHz": 4.56, "highest_NQR_line_MHz": 2.44}, "Ni2": {"Vzz_1e21_V_per_m2": -3.59, "asymmetry": 0.19, "isotope": "61Ni", "quadrupole_coupling_size_MHz": 14.1, "highest_NQR_line_MHz": 7.07}, "Ni3": {"Vzz_1e21_V_per_m2": -1.84, "asymmetry": 0.87, "isotope": "61Ni", "quadrupole_coupling_size_MHz": 7.21, "highest_NQR_line_MHz": 4.03}}}, "ground_state": {"method": "r²SCAN", "program": "our DFT code", "energy_above_hull_meV_per_atom": 49, "magnetic_order": "ferrimagnetic"}, "notes_on_the_results": {"notes": ["By Löwdin's projections, V's d orbitals hold 4.01 electrons, and dxy + dx²−y² − (dxz + dyz)/2 − dz² is +0.01, with z along the axis of Vzz. These counts move charge from anions to cations, so they compare only between sites with like neighbours, and to about 0.03 electron. A positive imbalance makes Vzz more positive, but uneven p orbitals, which aren't counted, often outweigh it.", "The gradient at Ni1, Ni2 and Ni3 is less sure than the known error says. In our repeats of gradients over 0.3 × 10²¹ V/m² that passed our other checks, our DFT code's and VASP's sizes differed by over a quarter at 17 of 48 sites of Ni and 12 of 44 of Ir, against 4% of all others.", "At Ti1, Ti2, Ni1, Ni2 and Ni3, a coarser mesh of k-points may change the gradient by up to a quarter, or by 0.04 × 10²¹ V/m² where it is small.", "Where the asymmetry is near 1, Vzz's sign and axis say little."]}, "run_times": {"this_property": ["Our DFT code, r²SCAN single point with electric field gradients, 2 runs (12 atoms, spin-polarised): 1.8 min (540 k-points) and 3.0 min (1,170 k-points) on 16 vCPUs (AMD EPYC).", "Our DFT code, r²SCAN single point (12 atoms, 540 k-points, spin-polarised): 92 s on 16 vCPUs (AMD EPYC).", "Together these used 1.7 vCPU-hours."]}}